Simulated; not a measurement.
{"step": "Al(C2H5)3Cl* → Al(C2H5)2Cl* + C2H5*", "face": "η₂-CuAl(001)", "about": "Part of a network of reactions for the thermal atomic layer deposition of CuAl on itself. The slab was cut from the crystal at rev-vdW-DF2's lattice (a = 12.064, b = 4.085, c = 6.914 Å), and is 11.3 Å thick, with its lowest 70% of atoms held and Al and Cu outermost. That cell is monoclinic, with β = 124.9°. In rev-vdW-DF2 it had the lowest surface energy of 43 endings of 6 low-index faces that aren't polar, each in its smallest cell, at chemical potentials midway between those of the film's equilibria with its two neighbouring solids. In rev-vdW-DF2's tests of this slab with Cl, CO and an adatom, a finer k-mesh than the energies' moved an energy of adsorption by up to 0.02 eV (1.6%), a wider cell (where the site was the same) by 0.01 eV (1.1%), and more held layers by 0.05 eV (3.6%), where the percentages are of those energies' mean size. The film is taken to be this form of the crystal, though it may grow in another, or be amorphous.", "method": "Plane-wave PAW DFT in our DFT code. rev-vdW-DF2 made the structures and vibrations, from starts that learned potentials proposed, and r²SCAN+rVV10, optB88-vdW and RPBE are single points on those structures. optB88-vdW is close kin to rev-vdW-DF2, so their agreement shows little, and RPBE has no dispersion, so it binds large fragments too weakly. A star marks what is adsorbed. Each fragment is alone in its cell on a clean face, where a film that grows is crowded and rough. Energies are electronic, with no zero-point energy unless they say so. The slab is Al60Cu55, with its lowest 80 atoms held, in a cell of 1.23 nm² by 30 Å, with a dipole correction. Its k-mesh is 2×2 shifted for structures and 3×3 shifted for energies, which are extrapolated from a Gaussian smearing of 0.2 eV. Each energy had a search for lower electronic states. rev-vdW-DF2's also tested for a magnet, and the other methods have spin only where it found one. Wavenumbers are with the slab held still, so by the reduced mass the stretch of a bond to one of its atoms is too low, by up to about half where that atom is much the lighter. Reactants and products are each at their lowest found, and apart, from runs that aren't among those timed here. Atoms count as bonded within 1.22 times the sum of their covalent radii plus 0.1 Å, and hollows of different stacking aren't told apart.", "search": "The learned potential PET-MAD began 18 scans and 40 guesses with the bonds half made, and refined the lowest, which it also tried at 24 other places. Another learned potential climbed from 32 copies of the lowest tops. DFT tried 3 of the lowest paths, and a lower one may exist. Moves between sites and conformers are taken to be faster than the step. One calculator jumped between all these structures, which is the likely cause of any warning on its trajectory's energy.", "known_errors": ["Against 15 barriers of small molecules on Ru, Rh, Ir and NiAl, derived from measurements (three are those of functionals that match molecular beams, one of them RPBE), the mean absolute error was 0.41 eV (46% of the mean size) in rev-vdW-DF2, 0.50 (55%) in r²SCAN+rVV10, 0.35 (39%) in optB88-vdW and 0.16 (18%) in RPBE. On average rev-vdW-DF2 put the 7 from the gas 0.56 eV (77%) too low, the 5 splittings on the surface 0.29 eV (31%) too low and the 3 recombinations 0.28 eV (22%) too high. In rev-vdW-DF2, 29 differences between them of over 0.2 eV (0.87 on average) were 58% off, and 86% had the right sign. So rev-vdW-DF2 missed our pass mark (0.2 eV and 25%, with differences under 50% off and 85% right in sign). RPBE met it. Trends between faces are barely tested. No measured case had a halogen, a precursor or a large ligand, or was on Mo or a silicide.", "In all 26 whole reactions that were checked against tabulated enthalpies (of metal halides, carbonyls and RuO₄), all four methods put the way from the gaseous precursor to the film too far uphill, by a mean 1.6 to 1.9 eV a molecule (47% to 57% of the mean size). Their spread doesn't show this error, and how it's shared among the steps is unknown.", "A random 162 steps were searched again on PET-MAD alone, about three times as hard and from another seed. In rev-vdW-DF2 its top was over 0.1 eV lower (about 14% of a typical barrier) in 24, and that much higher in 11. Only 10 of the lower ones were converged saddles that lead to the products, and those were at most 0.5 eV lower.", "As a test of the program alone, VASP made r²SCAN+rVV10 single points on the same structures for 1099 steps of smaller fragments without spin. Its barriers differed from our DFT code's by a mean 0.004 eV (0.6% of their mean size), and by at most 0.03."], "outcome": "The top is a saddle that was converged on DFT's forces, with a negative curvature along its mode. DFT relaxations from its two sides gave the structures before and after it. Those could stop at 0.05 eV/Å, so either may be a shelf and no true minimum.", "top_above_the_reactants_eV": {"r²SCAN+rVV10": 0.5, "optB88-vdW": 0.49, "RPBE": 0.58}, "reaction_energy_eV": {"rev-vdW-DF2": -0.74, "r²SCAN+rVV10": -0.76, "optB88-vdW": -0.69, "RPBE": -0.7, "range": "0.07 eV, 10% of their mean size (0.07 eV without RPBE)", "signs": "agree"}, "rates": {"about": "By transition-state theory, at kT/h over the highest in free energy of the top and the two sides, with no tunnelling, diffusion or count of equivalent paths. Where two fragments meet, a constant is per site, and is to be multiplied by both coverages. The adsorbate's atoms vibrate harmonically on a rigid slab, with imaginary modes and those under 50 cm⁻¹ raised to that, which understates the entropy of what is loosely bound.", "°C": [200, 300, 400], "forward": {"rev-vdW-DF2_zero_point_change_to_the_top_eV": -0.02, "rev-vdW-DF2_prefactor_over_the_top_at_300_°C_per_s": "1.2e+12", "log10_rate_constant_per_s": {"rev-vdW-DF2": [7.3, 8.2, 8.8], "r²SCAN+rVV10": [6.9, 7.8, 8.4], "optB88-vdW": [7.0, 7.9, 8.5], "RPBE": [6.1, 7.1, 7.9], "range": [1.2, 1.1, 0.9], "range_without_RPBE": [0.4, 0.4, 0.4]}}, "backward": {"rev-vdW-DF2_zero_point_change_to_the_top_eV": 0.02, "rev-vdW-DF2_prefactor_over_the_top_at_300_°C_per_s": "1.7e+12", "log10_rate_constant_per_s": {"rev-vdW-DF2": [-0.8, 1.5, 3.1], "r²SCAN+rVV10": [-1.5, 0.9, 2.6], "optB88-vdW": [-0.5, 1.7, 3.3], "RPBE": [-1.6, 0.8, 2.5], "range": [1.1, 0.9, 0.8], "range_without_RPBE": [1.0, 0.8, 0.7]}}}, "in_rev-vdW-DF2": {"apart": {"Al(C2H5)3Cl*": "C to 1 Al; Cl to 1 Al", "Al(C2H5)2Cl*": "Al to 2 Al and 1 Cu; C to 1 Al; Cl to 1 Al", "C2H5*": "C to 1 Al"}, "along_the_path": {"before": {"eV_against_the_top_on_the_structures_mesh": -0.14, "parting_Al1–C2_Å": 2.13, "bonded": "C to 1 Al; H to 1 Al; Cl to 1 Al"}, "top": {"eV_against_the_top_on_the_structures_mesh": 0.0, "parting_Al1–C2_Å": 2.44, "bonded": "Al to 1 Al; C to 1 Al; Cl to 1 Al"}, "after": {"eV_against_the_top_on_the_structures_mesh": -0.49, "parting_Al1–C2_Å": 3.79, "bonded": "Al to 1 Al and 1 Cu; C to 1 Al; Cl to 1 Al"}}, "at_the_top": {"bonds_to_the_slab_Å": {"Al1–Al(s)": [3.0], "C2–Al(s)": [2.12], "Cl23–Al(s)": [2.28]}, "own_bonds_Å": {"Al1–C2": 2.44, "C2–C5": 1.53, "Al1–C9": 2.0, "C9–C12": 1.53, "Al1–C16": 1.99, "C16–C19": 1.53, "Al1–Cl23": 2.46}, "bader_charge_e": -1.01, "bader_charges_e": {"Al1": 2.12, "C2": -0.83, "C5": 0.02, "C9": -0.64, "C12": 0.04, "C16": -0.63, "C19": 0.02, "Cl23": -0.88}, "work_function_eV": {"clean": 4.09, "with_it": 4.05}, "largest_move_of_a_slab_atom_Å": 0.36, "wavenumbers_cm-1": "83i 44 50 62 69 81 86 103 120 121 130 138 181 187 194 219 226 250 262 283 309 378 501 517 570 622 645 862 892 908 932 936 937 979 987 989 1148 1163 1174 1192 1208 1215 1353 1359 1362 1367 1382 1399 1429 1432 1439 1440 1442 1456 2837 2892 2898 2899 2901 2915 2934 2941 2952 2954 2967 2971 2988 2999 3010", "structure_Å": "Al1 0.00 0.00 2.81; C2 2.29 -0.61 2.23; H3 2.37 0.37 2.71; H4 3.19 -0.60 1.57; C5 2.48 -1.76 3.22; H6 2.47 -2.74 2.71; H7 3.45 -1.68 3.75; H8 1.70 -1.80 4.00; C9 -0.94 -1.67 3.36; H10 -0.66 -2.52 2.72; H11 -0.50 -1.90 4.36; C12 -2.46 -1.59 3.51; H13 -2.77 -0.78 4.19; H14 -2.89 -2.53 3.89; H15 -2.95 -1.38 2.54; C16 0.72 1.26 4.17; H17 1.45 0.72 4.79; H18 -0.14 1.47 4.84; C19 1.32 2.59 3.68; H20 0.59 3.18 3.11; H21 2.19 2.43 3.02; H22 1.66 3.22 4.52; Cl23 -1.79 1.62 2.33; Al(s) 1.41 -0.96 0.34; Al(s) -2.11 1.08 0.14"}}, "run_times": ["a search for a fragment's poses with the learned potential PET-MAD (138 atoms): 1,561 s on 16 vCPUs (AMD EPYC).", "a search for a step's saddles with the learned potential PET-MAD (138 atoms): 1,596 s on 16 vCPUs (Intel Xeon).", "rev-vdW-DF2 search for a saddle and its ends in our DFT code, with the learned potential PET-MAD choosing the steps, 2 runs (138 atoms): 241 to 1,231 s each on 16 vCPUs (AMD EPYC, Intel Xeon).", "rev-vdW-DF2 relaxation of a slab in our DFT code (115 atoms): 109 s on 16 vCPUs (Intel Xeon).", "rev-vdW-DF2 single point on a slab in our DFT code, with a search for lower electronic states, 3 runs (115 to 138 atoms): 36 to 521 s each on 16 vCPUs (AMD EPYC).", "r²SCAN+rVV10 single point on a slab in our DFT code, with a search for lower electronic states, 2 runs (115 to 138 atoms): 228 to 326 s each on 16 vCPUs (AMD EPYC, Intel Xeon).", "optB88-vdW single point on a slab in our DFT code, with a search for lower electronic states, 2 runs (115 to 138 atoms): 69 to 135 s each on 16 vCPUs (AMD EPYC, Intel Xeon).", "RPBE single point on a slab in our DFT code, with a search for lower electronic states, 2 runs (115 to 138 atoms): 85 to 88 s each on 16 vCPUs (AMD EPYC, Intel Xeon).", "searches for saddles and their ends with a learned potential, and not DFT (138 atoms): 24 s on one shared H100.", "rev-vdW-DF2 force constants of an adsorbate by finite differences in our DFT code, 4 runs (138 atoms): 778 to 2,524 s each on 16 vCPUs (AMD EPYC, Intel Xeon)."]}